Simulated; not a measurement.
{"material": "amorphous SiO₂/largely crystalline HfO₂ with an oxide layer of 50% Dy and 50% Nb", "family": "dipole layers between amorphous silica and largely crystalline hafnia", "design": {"dopant": "Dy", "codopant": "Nb", "share": 50}, "added_cations_1e14_per_cm2": {"Dy": 3.63, "Nb": 3.63}, "method": "Learned potentials made this structure. NEP89 quenched the two films, and PET-MAD relaxed them, and then, with every mass set to 25 u, melted the middle of the stack at 5000 K, held it at 3200 K for 4.5 ps, cooled it to 1400 K in 9 ps and then to 100 K, and relaxed it. r²SCAN in our DFT code at 500 eV (PAW, Γ point, dipole correction) then relaxed it for up to 12 steps, towards 0.12 eV/Å. Atoms tagged 0 stayed where the potentials put them, and those tagged 2 moved as one body. The undoped stacks' and crystalline oxides' values were calculated beforehand in our DFT code, with the same PAW files. A threshold shift is the vacuum step of a blank, which is the same stack with a layer of HfO₂, less this stack's. The learned potential is poor for open 4f shells, so it melted Y in place of Dy, and only the DFT relaxation tells the two apart. There Dy is trivalent, with its 4f electrons held in the core, so their levels are left out of the gap.", "check_against_measurements": "This method missed its check: for six elements, differences between mean shifts were 0.32 V off, where 0.25 was allowed and predicting no change gives 0.44. That supports a large change's direction, and not its size. The other quantities are unchecked. Measured with Dy alone, in other stacks: about −0.25 V from a 1 nm cap, of which an unknown share reached the interface (Van Elshocht et al., Journal of Vacuum Science and Technology B 27, 209, 2009). No measured shift was compared for Nb.", "limits": "There is no silicon channel, gate metal or fixed charge, and the layer was put at the interface by hand. The potentials have no explicit long-range electrostatics. PET-MAD's energies favour large dipoles more than r²SCAN's do, so it probably exaggerates differences between layers. The slab's free faces can set its gap. The melt's height is fixed by an assumed volume for each oxide, which the added thickness mostly repeats.", "note": "This is one small glass. Its step scatters from glass to glass by 0.6 to 1.2 V, depending on the layer, so only the mean of many is a prediction. A state's shares are as our DFT code divides it among the atoms, and another division would give other shares.", "caution": "Some of these results are doubtful; see the notes after them.", "zero_of_the_shifts": "The blank only adds HfO₂ to HfO₂, which should shift nothing, yet its vacuum step lies 0.26 ± 0.05 V from that of the stack with no layer, for an unknown cause. So the zero of these shifts is unsure by about that much, and those from the blank were mostly more negative than the measured ones.", "threshold_shift_of_all_cells_V": {"mean": -0.308, "standard_error": 0.074, "cells": 126, "mean_from_the_stack_with_no_layer": -0.041}, "r2SCAN": {"vacuum_step_hafnia_less_silica_eV": -2.565, "slab_gap_eV": 3.117, "highest_filled_state_shares": {"Si": 0.03, "O": 0.95, "Hf": 0.0, "Dy": 0.02, "Nb": 0.0}, "lowest_empty_state_shares": {"Si": 0.0, "O": 0.33, "Hf": 0.08, "Dy": 0.0, "Nb": 0.59}, "threshold_shift_V": 0.712, "largest_force_left_eV_per_angstrom": 0.21, "dopants": {"Dy": {"effective_coordination_number": 4.46, "oxygen_bond_angstrom": 2.197, "share_of_its_oxygens_on_Si": 0.56, "share_of_its_oxygens_on_Hf": 0.39}, "Nb": {"effective_coordination_number": 4.59, "oxygen_bond_angstrom": 1.901, "share_of_its_oxygens_on_Si": 0.26, "share_of_its_oxygens_on_Hf": 0.63}}, "Si_O_Si_bridges": 42, "oxygens_on_one_Si": 13, "O_O_bonds": 0}, "structure_from_the_learned_potentials": {"cell_angstrom": [10.5, 10.5, 29.0], "elements": "Si Si Si O O O O O Si O O O O O O O O O Si O Si O O O Si O O O O O Si O Si O O Si Si O Si Si Si O O O Si O O O Si O O Si O Si Si O O O O O O O O Si O O O Si Si O Si Si Hf O O Hf Hf O Hf O O O O O O Hf O Hf O Hf Hf O O Hf Hf O O O O Hf O O Hf O O O O Hf Hf Hf O Hf O O O O O Hf O O O O O Hf O Hf Hf O Hf O O O Hf O Hf O O O O O Hf O O O O O O Dy O O O Nb O O O Nb O O O Dy Nb O Nb O Dy Dy O O", "tags": "101000110010010110110100101010110101100011110110011011010001100101011000122122212221121222221212122211121121112211112121112121221111222221211121111111111111111111111111", "positions_angstrom": [[3.604, 9.194, 12.486], [5.356, 6.507, 5.632], [5.624, 1.454, 8.944], [4.18, 5.397, 5.471], [1.628, 4.806, 5.399], [1.114, 8.47, 7.566], [5.226, 2.196, 10.326], [5.208, 3.79, 12.415], [8.049, 5.33, 5.844], [6.78, 2.412, 8.297], [0.682, 8.977, 10.165], [6.089, 2.103, 5.78], [2.906, 4.525, 7.695], [4.069, 5.157, 10.021], [0.042, 10.028, 5.767], [7.328, 5.569, 15.646], [4.675, 4.973, 15.166], [6.75, 5.894, 5.039], [2.977, 5.582, 8.943], [6.206, 0.013, 9.414], [1.043, 8.726, 5.974], [5.473, 8.046, 9.559], [2.514, 9.02, 5.415], [9.442, 9.755, 8.1], [0.475, 1.962, 9.248], [4.476, 9.098, 7.318], [3.666, 7.608, 12.389], [7.927, 3.803, 6.352], [1.221, 0.894, 10.182], [8.487, 1.21, 6.549], [8.847, 3.703, 10.283], [1.325, 3.296, 9.706], [0.017, 8.71, 8.724], [1.724, 5.602, 14.969], [3.513, 2.834, 5.758], [1.04, 4.533, 10.74], [6.127, 2.029, 14.239], [0.571, 7.324, 5.313], [4.574, 1.642, 6.131], [4.758, 7.742, 8.152], [6.086, 2.76, 11.584], [7.484, 3.434, 11.068], [6.892, 8.908, 11.625], [1.769, 4.818, 12.265], [0.358, 5.767, 5.752], [9.433, 2.321, 9.653], [2.146, 9.86, 12.238], [5.62, 6.753, 7.215], [9.351, 6.058, 8.278], [1.568, 5.76, 9.83], [8.751, 4.858, 9.17], [4.083, 9.208, 5.737], [4.521, 9.868, 11.321], [1.172, 4.572, 13.813], [9.804, 0.37, 6.971], [9.64, 7.39, 9.077], [4.896, 7.964, 5.013], [0.142, 5.61, 7.373], [4.504, 1.344, 7.736], [6.491, 1.594, 12.712], [0.723, 8.304, 14.322], [0.369, 1.413, 7.676], [4.37, 0.25, 5.314], [6.158, 5.032, 14.57], [9.456, 5.36, 5.017], [10.182, 0.046, 12.184], [3.315, 7.041, 8.318], [0.905, 10.191, 11.221], [5.84, 9.343, 10.501], [8.207, 6.273, 7.164], [3.06, 4.377, 6.072], [7.349, 2.369, 6.761], [6.314, 7.483, 18.616], [9.876, 5.168, 23.931], [6.379, 7.975, 23.986], [9.808, 7.397, 18.43], [1.129, 9.126, 23.555], [9.878, 10.418, 23.932], [8.126, 3.875, 23.56], [10.027, 4.713, 13.976], [1.128, 7.656, 22.165], [1.126, 5.132, 21.973], [2.876, 5.168, 23.927], [3.505, 0.652, 16.682], [8.093, 6.179, 18.421], [2.878, 1.292, 22.457], [9.472, 0.755, 16.371], [8.13, 9.125, 23.56], [6.374, 2.725, 23.987], [6.377, 1.289, 22.462], [1.127, 3.876, 23.555], [8.125, 2.404, 22.173], [6.668, 1.031, 15.387], [2.878, 6.542, 22.457], [8.297, 4.76, 19.836], [4.636, 10.381, 21.974], [6.655, 1.109, 20.437], [2.878, 7.978, 23.982], [4.633, 5.132, 21.975], [4.628, 3.876, 23.557], [9.686, 1.015, 20.138], [2.955, 6.131, 20.392], [1.076, 10.341, 19.861], [8.128, 7.655, 22.171], [7.904, 3.275, 18.35], [9.879, 6.271, 20.282], [8.127, 5.129, 21.977], [4.187, 9.3, 16.134], [7.726, 10.123, 16.341], [3.112, 2.013, 18.379], [4.63, 7.656, 22.169], [9.875, 1.29, 22.46], [2.569, 9.083, 19.684], [2.983, 7.656, 16.181], [4.489, 2.023, 14.406], [6.26, 6.312, 20.304], [8.127, 10.38, 21.977], [8.112, 10.067, 19.853], [6.377, 5.166, 23.934], [4.861, 0.932, 18.748], [4.306, 9.455, 14.007], [8.365, 9.254, 14.685], [1.126, 10.381, 21.973], [9.636, 2.001, 18.022], [9.881, 7.977, 23.983], [4.395, 9.838, 19.875], [4.631, 9.126, 23.558], [1.125, 2.405, 22.166], [1.197, 5.104, 19.82], [6.086, 8.817, 15.914], [10.091, 3.786, 19.477], [4.767, 8.794, 18.108], [6.379, 6.539, 22.461], [4.628, 2.406, 22.167], [9.877, 6.541, 22.458], [6.378, 10.416, 23.936], [2.879, 10.418, 23.925], [9.953, 8.982, 19.74], [2.876, 2.728, 23.981], [4.867, 3.346, 18.285], [4.595, 4.955, 19.848], [0.379, 8.616, 17.106], [9.878, 2.727, 23.984], [8.009, 8.719, 18.03], [6.394, 3.742, 20.26], [2.596, 3.111, 16.68], [6.177, 6.186, 13.424], [3.351, 5.264, 16.71], [6.819, 3.506, 14.51], [9.835, 6.461, 16.265], [2.851, 1.056, 20.301], [9.098, 4.907, 15.612], [2.712, 3.831, 19.339], [6.346, 8.965, 20.073], [1.098, 1.274, 18.351], [1.096, 7.472, 15.826], [9.762, 3.54, 16.606], [4.851, 6.049, 18.172], [10.016, 4.341, 11.257], [10.26, 10.302, 14.252], [6.355, 2.307, 18.973], [1.758, 0.47, 14.816], [2.794, 1.885, 15.174], [1.057, 6.196, 18.157], [4.161, 5.59, 12.056], [6.523, 8.392, 13.637], [7.749, 0.827, 18.237], [1.68, 3.087, 14.137]]}, "structure_after_r2SCAN": {"cell_angstrom": [10.5, 10.5, 29.0], "elements": "Si Si Si O O O O O Si O O O O O O O O O Si O Si O O O Si O O O O O Si O Si O O Si Si O Si Si Si O O O Si O O O Si O O Si O Si Si O O O O O O O O Si O O O Si Si O Si Si Hf O O Hf Hf O Hf O O O O O O Hf O Hf O Hf Hf O O Hf Hf O O O O Hf O O Hf O O O O Hf Hf Hf O Hf O O O O O Hf O O O O O Hf O Hf Hf O Hf O O O Hf O Hf O O O O O Hf O O O O O O Dy O O O Nb O O O Nb O O O Dy Nb O Nb O Dy Dy O O", "tags": "101000110010010110110100101010110101100011110110011011010001100101011000122122212221121222221212122211121121112211112121112121221111222221211121111111111111111111111111", "positions_angstrom": [[3.524, 9.078, 12.315], [5.356, 6.507, 5.632], [5.609, 1.479, 8.933], [4.18, 5.397, 5.471], [1.628, 4.806, 5.399], [1.114, 8.47, 7.566], [5.208, 2.265, 10.31], [5.422, 3.797, 12.484], [8.049, 5.33, 5.844], [6.78, 2.412, 8.297], [0.701, 8.997, 10.142], [6.089, 2.103, 5.78], [2.906, 4.525, 7.695], [4.147, 5.097, 9.96], [0.042, 10.028, 5.767], [7.248, 5.379, 14.951], [4.546, 4.741, 14.71], [6.75, 5.894, 5.039], [3.03, 5.57, 8.922], [6.203, 0.058, 9.425], [1.043, 8.726, 5.974], [5.499, 8.047, 9.533], [2.514, 9.02, 5.415], [9.442, 9.755, 8.1], [0.48, 1.951, 9.214], [4.476, 9.098, 7.318], [3.399, 7.515, 12.071], [7.927, 3.803, 6.352], [1.246, 0.932, 10.183], [8.487, 1.21, 6.549], [8.867, 3.688, 10.222], [1.328, 3.296, 9.585], [0.017, 8.71, 8.724], [1.626, 5.211, 14.796], [3.513, 2.834, 5.758], [1.058, 4.486, 10.644], [6.054, 1.684, 14.09], [0.571, 7.324, 5.313], [4.574, 1.642, 6.131], [4.758, 7.742, 8.152], [6.163, 2.705, 11.529], [7.543, 3.402, 11.061], [6.859, 8.911, 11.582], [1.78, 4.571, 12.174], [0.358, 5.767, 5.752], [9.444, 2.292, 9.641], [2.111, 9.883, 12.22], [5.62, 6.753, 7.215], [9.351, 6.058, 8.278], [1.647, 5.75, 9.851], [8.723, 4.838, 9.124], [4.083, 9.208, 5.737], [4.451, 9.82, 11.212], [1.077, 4.2, 13.639], [9.804, 0.37, 6.971], [9.655, 7.378, 9.097], [4.896, 7.964, 5.013], [0.142, 5.61, 7.373], [4.504, 1.344, 7.736], [6.497, 1.453, 12.537], [0.664, 7.913, 14.029], [0.369, 1.413, 7.676], [4.37, 0.25, 5.314], [6.0, 4.648, 13.964], [9.456, 5.36, 5.017], [10.13, 0.044, 12.099], [3.315, 7.041, 8.318], [0.89, 10.216, 11.179], [5.824, 9.351, 10.457], [8.207, 6.273, 7.164], [3.06, 4.377, 6.072], [7.349, 2.369, 6.761], [6.223, 7.13, 18.277], [9.784, 4.766, 23.595], [6.287, 7.572, 23.65], [9.716, 7.024, 18.1], [1.037, 8.724, 23.219], [9.786, 10.015, 23.596], [8.034, 3.473, 23.224], [9.942, 4.373, 13.733], [1.036, 7.254, 21.828], [1.034, 4.729, 21.637], [2.784, 4.766, 23.59], [3.528, 0.345, 16.416], [7.995, 5.788, 18.035], [2.786, 0.89, 22.12], [9.391, 0.41, 16.082], [8.038, 8.722, 23.223], [6.282, 2.323, 23.651], [6.285, 0.886, 22.126], [1.035, 3.474, 23.218], [8.033, 2.002, 21.837], [6.545, 0.579, 15.142], [2.786, 6.14, 22.12], [8.184, 4.41, 19.492], [4.544, 9.979, 21.638], [6.584, 0.73, 20.118], [2.786, 7.576, 23.646], [4.541, 4.73, 21.639], [4.536, 3.473, 23.221], [9.604, 0.637, 19.849], [2.875, 5.758, 20.055], [0.972, 9.976, 19.518], [8.036, 7.253, 21.834], [7.808, 2.915, 18.071], [9.769, 5.9, 19.945], [8.035, 4.726, 21.64], [4.117, 8.959, 15.883], [7.674, 9.74, 16.106], [3.031, 1.644, 18.069], [4.538, 7.254, 21.832], [9.783, 0.887, 22.123], [2.456, 8.708, 19.377], [2.919, 7.304, 15.881], [4.41, 1.677, 14.112], [6.203, 5.921, 19.959], [8.035, 9.977, 21.641], [8.032, 9.69, 19.54], [6.285, 4.764, 23.597], [4.768, 0.57, 18.507], [4.273, 9.175, 13.818], [8.362, 8.852, 14.505], [1.034, 9.979, 21.636], [9.554, 1.684, 17.693], [9.789, 7.575, 23.646], [4.285, 9.447, 19.57], [4.539, 8.724, 23.221], [1.033, 2.002, 21.829], [1.109, 4.741, 19.477], [6.02, 8.426, 15.741], [10.004, 3.434, 19.147], [4.634, 8.405, 17.843], [6.287, 6.137, 22.124], [4.536, 2.004, 21.831], [9.785, 6.138, 22.122], [6.286, 10.014, 23.599], [2.787, 10.016, 23.589], [9.872, 8.615, 19.417], [2.784, 2.326, 23.644], [4.785, 2.974, 17.96], [4.502, 4.582, 19.499], [0.286, 8.282, 16.804], [9.786, 2.325, 23.648], [7.942, 8.349, 17.752], [6.28, 3.36, 19.961], [2.554, 2.762, 16.356], [5.953, 6.064, 13.034], [3.334, 4.914, 16.346], [6.689, 3.141, 14.526], [9.729, 6.119, 15.96], [2.743, 0.675, 19.979], [8.918, 4.596, 15.295], [2.624, 3.472, 19.01], [6.262, 8.586, 19.752], [1.013, 0.936, 18.028], [1.023, 7.111, 15.555], [9.583, 3.198, 16.297], [4.8, 5.674, 17.833], [10.038, 4.356, 11.156], [10.228, 9.942, 14.089], [6.264, 1.934, 18.673], [1.68, 0.055, 14.803], [2.706, 1.521, 14.893], [0.963, 5.861, 17.842], [3.989, 5.534, 11.978], [6.525, 8.098, 13.475], [7.663, 0.471, 17.936], [1.526, 2.678, 13.874]]}, "notes_on_the_results": {"known_limit": "Where our DFT code holds a lanthanide's 4f shell in the core, it uses pslibrary's PAW files with an added f projector. That projector was set by agreement with VASP, so a repeat in VASP isn't wholly independent. "}, "run_times": ["melt and quench of 2 cells with the learned potential PET-MAD, 64 runs (168 atoms): 1,987 to 5,715 s each on 4 vCPUs (AMD EPYC, Intel Xeon).", "r²SCAN relaxation in our DFT code, 127 runs (168 atoms): 121 to 622 s each on 16 vCPUs (AMD EPYC, Intel Xeon).", "HSE06 single point in our DFT code, 4 runs (168 atoms): 424 to 1,151 s each on 16 vCPUs (AMD EPYC, Intel Xeon)."]}